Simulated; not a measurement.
{"material": "an amorphous solid of 66.8% SiO₂, 33.2% Li₂O by moles", "nominal_atomic_percent": {"Li": 22.13, "O": 55.6, "Si": 22.27}, "how_its_cells_were_made": "The learned potential PET-MAD-S 1.6 cooled 6 melts of about 100 atoms (starting temperature 3200 to 4200 K) at 89 to 120 K/ps, with its pressure corrected to DFT's, to 45% of their starting temperature, and then to 300 K in a few ps. VASP, in r²SCAN+rVV10 without spin, then relaxed each glass's atoms and volume at 0 K. Springs kept the hot anions from pairing. So fast a quench leaves more disorder than a real glass has, and the composition may really crystallise or unmix.", "cells": 6, "density": {"method": "The volume that VASP's r²SCAN+rVV10 gave after the learned potential's quench.", "known_error": "It was 4% from the measured density (root mean square) in 45 oxide glasses and dense films.", "g_per_cm3": 2.34}, "thermal_conductivity": {"method": "Calculated by the harmonic theory of Allen and Feldman, in r²SCAN+rVV10 without spin, by our plane-wave PAW DFT code. That relaxed each cell's atoms again at its volume, to 0.003 eV/Å, and found its force constants by perturbation theory, at 500 eV and Γ. They were interpolated to 4×4×4 wavevectors, with the long-ranged forces of the Born charges. A mode's diffusivity sums its couplings to the others by the heat flux, and we gave that sum's delta function a Gaussian's standard deviation of 1.4 meV, which is four spacings of the lower half of the modes. The modes have Bose–Einstein statistics, and the structure is frozen at every temperature. Anharmonicity, the long free paths of sound waves, any electrons' heat and a film's interfaces are left out.", "known_error": "It usually reads low, and it failed its check on films. For about 55 bulk oxide glasses at room temperature, it gave a median 0.8 of the measured value, and 0.65 to 1.1 for eight in ten. About a quarter of those were measured as diffusivities, which we multiplied by our own heat capacities. For 19 oxide and nitride films the median was 0.8 too, but that range was 0.5 to 1.6, and it predicted the changes between one laboratory's films no better than assuming none. In–Zn and In–Ga–Zn oxides read 0.45 to 0.75, and no oxide of Hf or Zr could be checked. Other temperatures are nearly unchecked, and the cold values can be much lower still, as Si₃N₄'s was at 100 K.", "numerical_tests": "In tests on three to fourteen oxide cells each, other k-points, a higher cutoff or HSE06 moved the value at 300 K by under 2%. Twice the atoms moved Al₂O₃'s by 2%, and SiO₂'s by −1 ± 8%. VASP's force constants, with our own sum, agreed within 3% in two cells.", "at_300_k_w_per_m_k": 1.06, "its_standard_error_over_the_cells": 0.02, "by_cell_at_300_k_w_per_m_k": {"1": 1.01, "2": 1.09, "3": 1.06, "4": 0.994, "5": 1.07, "6": 1.12}, "thermal_diffusivity_at_300_k_mm2_per_s": 0.472, "by_temperature_w_per_m_k": {"100 K": 0.491, "150 K": 0.71, "200 K": 0.866, "250 K": 0.978, "300 K": 1.06, "400 K": 1.17, "500 K": 1.23, "600 K": 1.28}}, "minimum_thermal_conductivity": {"method": "Cahill and Pohl's formula, for comparison, with the speeds of sound from Voigt's averages of VASP's r²SCAN+rVV10 elastic constants. For those a learned potential proposed how the ions follow a strain.", "known_error": "For about 75 oxides and nitrides, the value at 300 K was a median 1.0 times the measured one, and 0.7 to 1.6 for eight in ten. Such cells' Young's moduli average about a fifth under the measured ones, so the speeds are probably a tenth low.", "longitudinal_and_transverse_speeds_km_per_s": [5.99, 3.44], "at_300_k_w_per_m_k": 1.2, "at_high_temperature_w_per_m_k": 1.4}, "thermodynamics": {"method": "Our harmonic sums over the same r²SCAN+rVV10 modes of our DFT code, at constant volume.", "known_error": "They weren't checked against measurements. They leave out anharmonicity, expansion, the glass transition and the configurational entropy.", "heat_capacity_j_per_g_k": {"100 K": 0.333, "150 K": 0.54, "200 K": 0.711, "250 K": 0.848, "300 K": 0.958, "400 K": 1.12, "500 K": 1.22, "600 K": 1.29}, "vibrational_entropy_at_300_k_j_per_k_and_mole_of_atoms": 15.0, "zero_point_energy_mev_per_atom": 93.3}, "vibrations": {"method": "Our sums over the same harmonic r²SCAN+rVV10 modes and Allen–Feldman diffusivities of our DFT code, with the cells pooled. A participation ratio is 1 where all atoms share a mode's energy equally.", "known_error": "They weren't checked against measurements. In four cells of various glasses, VASP's wavenumbers agreed within about 5 cm⁻¹ (root mean square). So small a cell describes the lowest band poorly, and overstates a localised mode's participation ratio.", "columns": ["per cent of the modes", "their mean diffusivity in mm²/s", "per cent of the conductivity at 300 K", "their mean participation ratio at Γ", "per cent of the infrared intensity at Γ, by the Born charges of every cell"], "by_wavenumber_per_cm": {"0 to 100": [5.4, 0.884, 15.5, 0.44, 0.4], "100 to 200": [12.5, 0.627, 24.8, 0.45, 1.8], "200 to 300": [13.8, 0.518, 20.9, 0.42, 4.0], "300 to 400": [14.1, 0.445, 16.5, 0.44, 6.9], "400 to 500": [14.1, 0.36, 11.6, 0.45, 14.9], "500 to 600": [8.9, 0.297, 5.1, 0.35, 7.5], "600 to 700": [5.7, 0.224, 2.0, 0.28, 4.1], "700 to 800": [5.2, 0.192, 1.2, 0.24, 4.5], "800 to 900": [2.1, 0.094, 0.2, 0.13, 3.2], "900 to 1000": [5.6, 0.126, 0.5, 0.14, 23.1], "1000 to 1100": [8.4, 0.216, 1.0, 0.21, 20.7], "1100 to 1200": [4.0, 0.298, 0.5, 0.14, 8.4], "1200 to 1300": [0.3, 0.089, 0.0, 0.03, 0.5]}}, "dielectric_response": {"method": "Perturbation theory in r²SCAN+rVV10 by our DFT code, on a shifted 2×2×2 mesh, with the ions' part from the harmonic modes at Γ. One soft mode can dominate that part in a cell, so these are medians over every cell.", "known_error": "These weren't themselves checked against measurements. In 356 oxide cells both constants were a median 2% above those of a method in VASP, whose static constant erred by about 25% against measured oxides. That one was 1.6 to 1.8 times too high for five of nine films with much La or Zr, and only 0.4 to 0.6 of the four highest measured constants, those of Nb₂O₅, SrTa₂O₆, LaLuO₃ and a bismuth borate.", "electronic_dielectric_constant": 2.38, "static_dielectric_constant": 6.48, "mean_born_charges_e": {"Li": 1.05, "O": -1.64, "Si": 3.05}}, "run_times": ["r²SCAN+rVV10 relaxation, perturbation theory with a field and Allen–Feldman sums in our DFT code, 6 runs (99 to 102 atoms): 311 to 380 s each on 16 vCPUs (AMD EPYC)."]}